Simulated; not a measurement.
{"formula": "KSr2TcO5", "space_group": "Immm", "property": "band gap", "method": {"name": "HSE06, without phonons or spin–orbit coupling", "program": "dft", "known_error": "In our tests HSE06 left no gap in two magnets that are measured to have one of about 1 eV or more."}, "notes": ["The calculation keeps the crystal's symmetry, so it could miss a gap that needs orbitals or charges to order, or atoms to pair.", "Spin–orbit coupling, which is left out, can open a gap in a partly filled 4d or 5d shell.", "The remaining notes are on the crystal's structure and ground state.", "Without a U, r²SCAN can turn an insulating oxide or halide with moments into a metal.", "r²SCAN can give a metal moments that are too large, or that the real one lacks, and can choose the wrong order."], "caution": "The crystal's structure or ground state is in some doubt; see the notes after the results.", "values": {"band_gap_eV": 0.0}, "structure": {"cell": {"a": 3.867, "b": 6.143, "c": 11.485}, "sites": [["K", "2a", 0, 0, 0], ["Sr", "4j", 0.5, 0, 0.2784], ["Tc", "2c", 0.5, 0.5, 0], ["O", "2d", 0.5, 0, 0.5], ["O", "8l", 0, 0.2182, 0.3728]], "relaxed_in": "r²SCAN", "starting_structure": "a calculated one from the Alexandria database"}, "ground_state": {"method": "r²SCAN", "program": "dft", "energy_above_hull_meV_per_atom": 42, "band_gap_eV": 0.0, "magnetic_order": "antiferromagnetic", "kind_of_order_is_decided_in_this_method": false}, "notes_on_the_results": {"notes": ["The remaining notes are on the crystal's structure and ground state.", "The magnetic order is undecided, since the lowest states are too close to rank with confidence."]}, "run_times": {"this_property": ["HSE06 single point with band energies (18 atoms, 64 k-points, bands at 6 k-points, spin-polarised): 97 s on 16 vCPUs (Intel Xeon).", "HSE06 single point with band energies (18 atoms, 64 k-points, bands at 6 k-points, spin-polarised): 83 s on 32 vCPUs (Intel Xeon).", "PBEsol+U single point, 5 runs (18 atoms, 18 k-points, spin-polarised): 37 s to 2.9 min each on 4 vCPUs (Intel Xeon), summing to 5.8 min.", "PBEsol+U search for the lowest filling of the orbitals (18 atoms, 18 k-points, spin-polarised, light settings): 6.5 min on 4 vCPUs (Intel Xeon).", "PBEsol+U single point (18 atoms, 18 k-points, spin-polarised): 11 s on 4 vCPUs (Intel Xeon).", "Together these used 2.0 vCPU-hours."]}}